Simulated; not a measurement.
{"formula": "CaF2", "space_group": "Pnma", "property": "doping limits", "method": {"name": "r²SCAN supercells of the charged native defects, at one k-point, corrected for their size, and set against HSE06's band edges", "program": "VASP 6.6.1, with our DFT code for the band edges and the permittivity, and pydefect 0.10.1 for the correction", "known_error": "Where two crystals' limits differed by 0.75 eV or more, the one with the lower value had reached the higher measured carrier density in 26 of 26 p-type pairs, mostly against three oxides, and 36 of 47 n-type ones, and in wide gaps the limits can be too hopeful by 0.7 eV or more."}, "notes": ["The limits are from vacancies of Ca and F; interstitial Ca and F; the antisites F on Ca and Ca on F. Net charges are in brackets, with any spin. With its electrons paired, each is taken at its usual charges, or, if it has none, at growing charges of both signs, up to one that is too great for it, and beyond 4 only as far as its ions' full charges lead. Unpaired electrons are tried where one of those states has a level for them. A listed state needn't be the defect's stable one anywhere in the gap, and at a high charge may include carriers that the host traps beside it. The supercell has 72 atoms, and its images lie 9.8 Å apart. There, at one mean-value k-point, away from Γ, VASP relaxed 51 defect structures with PBEsol, and then, with r²SCAN, each defect's best at each charge that it held. A relaxation stops, often at its first step in the second functional, once it is predicted to gain under 4 meV more in the first or 8 meV in the second, and that gain is counted. One that runs out of steps may have up to 50 meV left. The size correction (after Kumagai and Oba) uses a static permittivity of 10.0 to 11.6 by axis.", "A limit is the Fermi level at which the first of these native defects costs nothing, and says nothing of whether a dopant dissolves or is shallow. The growth may be as rich in F as the element is at 0 K, and isn't limited by the hot gas.", "The remaining notes are on the crystal's structure and ground state.", "A real form can lie above another if it is made at high pressure or temperature. DFT can also misrank two forms, as r²SCAN puts rutile above anatase, and hcp Co above bcc.", "The gap of a halide in r²SCAN is typically 25 to 35% too narrow, by our tests."], "caution": "Some of these results are doubtful; see the notes after them.", "structure": {"cell": {"a": 5.927, "b": 3.563, "c": 6.972}, "sites": [["Ca", "4c", 0.2492, 0.25, 0.111], ["F", "4c", 0.3573, 0.25, 0.426], ["F", "4c", 0.479, 0.25, 0.8355]], "relaxed_in": "r²SCAN", "starting_structure": "a calculated one from the Materials Project"}, "values": {"host_band_gap_eV": 10.02, "p_type_limit_above_valence_band_eV": 0.38, "n_type_limit_below_conduction_band_eV": 1.2, "growth_for_these_limits": "the best for each doping", "are_only_lower_bounds": true}, "ground_state": {"method": "r²SCAN", "program": "our DFT code", "energy_above_hull_meV_per_atom": 35, "magnetic_order": "none"}, "notes_on_the_results": {"notes": ["Aligned by the mean electrostatic potential, HSE06's valence-band top lies 1.04 eV below r²SCAN's, and its conduction-band bottom 0.25 eV above r²SCAN's, whose gap is 8.73 eV with the supercell's settings. The chemical potentials are bounded by the crystal's competing phases, calculated in our DFT code with r²SCAN at 0 K. Any lower form of its own formula is ignored.", "p-type limit: 0.38 eV, counted from the valence-band top into the gap. With the Fermi level there, the F vacancy (+) costs nothing. This is in the growth that favours p-type doping most, with chemical potentials, counted from the elements at 0 K, of −12.63 eV for Ca and 0.00 eV for F, in equilibrium with F₂.", "In that growth, with the Fermi level at the valence-band top, the formation energies, in the order in which the donors would pin it, are −0.38 eV for the F vacancy (+), −0.06 eV for interstitial F (+), 1.87 eV for Ca on F (4+, spin 1/2), 2.15 eV for Ca on F (3+), 3.35 eV for interstitial Ca (2+), 9.89 eV for Ca on F (2+, spin 1/2), 11.18 eV for interstitial Ca (+, spin 1/2) and 17.28 eV for Ca on F (+). Around the F vacancy (+), its 5 nearest Ca (at first 2.35 to 2.73 Å away) move about 0.2 Å outwards, and its 5 nearest F (at first 2.73 to 2.79 Å away) move about 0.2 Å inwards.", "n-type limit: 1.20 eV, counted from the conduction-band bottom into the gap. With the Fermi level there, the Ca vacancy (2−) costs nothing. This is in the growth that favours n-type doping most, with chemical potentials, counted from the elements at 0 K, of 0.00 eV for Ca and −6.32 eV for F, in equilibrium with elemental Ca.", "In that growth, with the Fermi level at the conduction-band bottom, the formation energies, in the order in which the acceptors would pin it, are −2.39 eV for the Ca vacancy (2−), −0.89 eV for the F vacancy (−), −1.68 eV for F on Ca (3−), 0.29 eV for interstitial F (−), 6.34 eV for Ca on F (3−, spin 1), 4.56 eV for F on Ca (2−, spin 1/2), 5.61 eV for Ca on F (2−, spin 1/2), 5.85 eV for the Ca vacancy (−, spin 1/2), 6.30 eV for Ca on F (−) and 12.48 eV for F on Ca (−). Where a defect costs more at a greater charge, by these energies it never takes that charge with the Fermi level in the gap. For a lower form of Ca on F (3−, spin 1) and Ca on F (4−) there is only a rough estimate from PBEsol, by which each would pin the Fermi level later. Around the Ca vacancy (2−), its 9 nearest F (at first 2.29 to 2.73 Å away) move by up to 0.3 Å outwards.", "HSE06 often falls short in a gap this wide. DD-RSH-CAM, a hybrid whose exact exchange follows the crystal's screening in r²SCAN, puts the band edges 13.6 eV apart, by our DFT code and without spin–orbit coupling. With its edges in place of HSE06's, the same defects would give a p-type limit of 3.08 eV and an n-type limit of 2.10 eV. That can't be trusted across so large a difference, but the limits from HSE06 are probably too hopeful.", "F on Ca (+) is left out, since it doesn't hold that charge here, and takes electrons from the valence band or from distant atoms. Whether a defect holds a charge was tested only in PBEsol or r²SCAN, so a state that is left out might be held with the Fermi level between r²SCAN's band edge and HSE06's. The p-type limit lies beyond r²SCAN's own band edge, so such a state could pin the Fermi level sooner.", "A self-trapped hole in the perfect crystal, which isn't counted here, costs nothing with the Fermi level 1.85 eV above the valence-band top, so by this method it pins the Fermi level there first.", "The remaining notes are on the crystal's structure and ground state.", "The crystal lies 35 meV per atom above another structure of this formula, a measured one (COD 2300449) in space group Fm-3m."]}, "run_times": {"this_property": ["Our DFT code, r²SCAN single point (12 atoms, 60 k-points): 6 s on 4 vCPUs (AMD EPYC).", "Our DFT code, HSE06 single point (12 atoms, 32 k-points): 14 s on 16 vCPUs (AMD EPYC).", "Our DFT code, r²SCAN single point with band energies (12 atoms, 160 k-points, bands at 4 k-points): 9 s on 4 vCPUs (AMD EPYC).", "Our DFT code, r²SCAN DFPT Γ-point phonons, permittivity and Born charges with their ground state (12 atoms, 60 k-points, further k-points of its own for the field's response): 15 s on 16 vCPUs (AMD EPYC).", "pydefect, finite-size charge corrections, 70 runs: 2 to 4 s each on 4 vCPUs, summing to 2.9 min.", "Our DFT code, r²SCAN DFPT permittivity and Born charges with their ground state (12 atoms, 60 k-points, further k-points of its own for the field's response): 5 s on 16 vCPUs (AMD EPYC).", "Our DFT code, RPA@r²SCAN dielectric matrix at one q-point with its ground state (12 atoms, 4 k-points, 1,322 empty bands, 150 eV screening cutoff): 22 s on 16 vCPUs (AMD EPYC).", "Our DFT code, DD-RSH-CAM single point (12 atoms, 32 k-points): 18 s on 16 vCPUs (AMD EPYC).", "Its runs, timed or not, include those on the perfect crystal, and any on an element, but not those behind its hull of competing phases."]}}